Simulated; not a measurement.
{"material": "amorphous SiO₂/largely crystalline HfO₂ with an oxide layer of 50% In and 50% Sc", "family": "dipole layers between amorphous silica and largely crystalline hafnia", "design": {"dopant": "In", "codopant": "Sc", "share": 50}, "added_cations_1e14_per_cm2": {"In": 3.63, "Sc": 3.63}, "method": "Learned potentials made this structure. NEP89 quenched the two films, and PET-MAD relaxed them, and then, with every mass set to 25 u, melted the middle of the stack at 5000 K, held it at 3200 K for 4.5 ps, cooled it to 1400 K in 9 ps and then to 100 K, and relaxed it. r²SCAN at 500 eV (PAW, Γ point, dipole correction) then relaxed it for up to 12 steps, towards 0.12 eV/Å. Atoms tagged 0 stayed where the potentials put them, and those tagged 2 moved as one body. The undoped stacks' and crystalline oxides' values were calculated beforehand in the DFT code, with the same PAW files. A threshold shift is the vacuum step of a blank, which is the same stack with a layer of HfO₂, less this stack's.", "check_against_measurements": "This method missed its check: for six elements, differences between mean shifts were 0.32 V off, where 0.25 was allowed and predicting no change gives 0.44. That supports a large change's direction, and not its size. The other quantities are unchecked. No measured shift was compared for In. Measured with Sc alone, in other stacks: −0.05 V for a whole film of its oxide, with fixed charge taken out (Adachi et al., ECS Transactions 11(4), 157, 2007).", "limits": "There is no silicon channel, gate metal or fixed charge, and the layer was put at the interface by hand. The potentials have no explicit long-range electrostatics. PET-MAD's energies favour large dipoles more than r²SCAN's do, so it probably exaggerates differences between layers. The slab's free faces can set its gap. The melt's height is fixed by an assumed volume for each oxide, which the added thickness mostly repeats.", "note": "This is one small glass. Its step scatters from glass to glass by 0.6 to 1.2 V, depending on the layer, so only the mean of many is a prediction. A state's shares are as the DFT code divides it among the atoms, and another division would give other shares.", "zero_of_the_shifts": "The blank only adds HfO₂ to HfO₂, which should shift nothing, yet its vacuum step lies 0.26 ± 0.05 V from that of the stack with no layer, for an unknown cause. So the zero of these shifts is unsure by about that much, and those from the blank were mostly more negative than the measured ones. This layer's mean shift is negative from the blank and positive from the stack with no layer, so the calculation doesn't show which way it moves a threshold.", "threshold_shift_of_all_cells_V": {"mean": -0.08, "standard_error": 0.066, "cells": 127, "mean_from_the_stack_with_no_layer": 0.192}, "left_out_of_the_mean_because": "the gap was under 0.2 eV", "r2SCAN": {"vacuum_step_hafnia_less_silica_eV": 0.751, "slab_gap_eV": 0.04, "highest_filled_state_shares": {"O": 0.93, "Si": 0.0, "Hf": 0.05, "Sc": 0.0, "In": 0.02}, "lowest_empty_state_shares": {"O": 0.44, "Si": 0.03, "Hf": 0.0, "Sc": 0.0, "In": 0.52}, "threshold_shift_V": -1.205, "largest_force_left_eV_per_angstrom": 0.489, "dopants": {"In": {"effective_coordination_number": 4.75, "oxygen_bond_angstrom": 2.144, "share_of_its_oxygens_on_Si": 0.55, "share_of_its_oxygens_on_Hf": 0.55}, "Sc": {"effective_coordination_number": 5.09, "oxygen_bond_angstrom": 2.072, "share_of_its_oxygens_on_Si": 0.52, "share_of_its_oxygens_on_Hf": 0.67}}, "Si_O_Si_bridges": 39, "oxygens_on_one_Si": 18, "O_O_bonds": 0}, "structure_from_the_learned_potentials": {"cell_angstrom": [10.5, 10.5, 29.0], "elements": "O O Si Si Si O O O Si O O Si O O Si O Si O Si Si O O O O O Si O Si O O O O Si O Si Si O O Si O O O O Si O O O O O O Si O O Si O O O O O O Si O Si O Si Si O O O Si Si O O O O O O O Hf O O Hf O Hf O Hf Hf O Hf O Hf Hf O O Hf O O O Hf O O O O O O Hf O O Hf O O Hf O O Hf O Hf O Hf O Hf Hf Hf O Hf O Hf O O O Hf O O O O O O O O O Hf O O Hf Sc O O O In O Sc O O O O O In O Sc In Sc O O In", "tags": "11100011100110011011101000011110000000100010011110101111001111101011100022111121112122111221121122212221122111211111211112212211121212112211111211111111111111111111", "positions_angstrom": [[5.358, 8.84, 10.436], [9.45, 0.686, 10.8], [0.853, 6.353, 11.104], [5.177, 0.056, 6.876], [10.236, 8.836, 7.262], [8.065, 0.122, 8.575], [8.151, 7.668, 16.277], [1.555, 10.209, 10.468], [0.502, 1.74, 14.641], [1.141, 4.42, 7.656], [4.697, 5.555, 5.696], [1.418, 9.813, 16.56], [0.367, 1.494, 13.051], [2.021, 5.082, 5.291], [1.091, 3.98, 6.089], [1.622, 7.72, 11.439], [5.598, 1.438, 12.61], [6.965, 6.523, 6.839], [9.072, 10.014, 9.721], [4.806, 4.913, 9.485], [1.07, 6.18, 9.492], [5.476, 10.496, 8.439], [8.117, 6.732, 9.236], [4.266, 1.364, 6.477], [8.49, 2.088, 6.846], [3.159, 6.142, 5.821], [2.283, 10.496, 5.506], [5.2, 10.377, 10.035], [1.091, 0.513, 15.548], [4.086, 1.898, 12.634], [3.196, 4.677, 9.313], [9.384, 10.019, 6.466], [2.674, 8.983, 6.019], [4.204, 9.258, 6.597], [2.622, 1.268, 6.489], [8.585, 3.684, 6.503], [8.774, 4.814, 7.683], [2.877, 6.382, 7.408], [2.291, 0.97, 9.731], [6.706, 0.15, 6.27], [2.934, 7.616, 5.137], [1.292, 8.655, 6.851], [0.006, 5.972, 17.879], [8.154, 0.487, 6.997], [1.854, 2.555, 5.911], [8.422, 8.878, 10.653], [1.902, 2.386, 10.357], [5.939, 0.643, 14.037], [5.129, 3.778, 10.578], [9.471, 7.399, 7.069], [5.077, 4.754, 14.67], [7.084, 4.106, 5.912], [5.016, 6.39, 10.042], [9.779, 0.414, 12.414], [6.07, 0.7, 11.167], [2.711, 9.59, 12.909], [10.009, 3.853, 5.656], [5.543, 4.683, 8.059], [0.066, 9.5, 12.48], [9.729, 6.556, 11.327], [8.379, 7.262, 10.743], [9.638, 2.311, 15.422], [1.565, 9.293, 11.836], [2.164, 1.002, 8.049], [5.477, 7.42, 11.227], [2.068, 5.464, 8.472], [0.16, 8.76, 16.616], [3.81, 0.64, 10.11], [1.444, 3.025, 14.86], [8.352, 6.4, 7.702], [6.032, 5.204, 6.586], [10.206, 9.215, 8.843], [9.364, 3.316, 22.218], [1.858, 10.177, 21.599], [7.449, 9.99, 17.32], [2.129, 4.985, 16.214], [7.515, 9.341, 20.106], [4.466, 0.002, 17.156], [3.3, 8.577, 22.048], [2.859, 8.198, 20.034], [7.651, 4.569, 20.231], [0.338, 3.934, 16.426], [9.942, 8.661, 23.863], [5.786, 3.708, 20.661], [1.889, 1.582, 23.524], [3.07, 1.541, 21.861], [8.916, 8.706, 17.837], [5.04, 4.326, 18.858], [5.969, 3.407, 17.134], [4.118, 3.359, 22.014], [8.675, 1.398, 22.013], [0.477, 10.459, 19.871], [0.047, 8.458, 19.453], [6.799, 4.733, 22.758], [5.894, 0.108, 20.964], [8.023, 7.123, 18.833], [9.755, 7.011, 21.977], [7.201, 7.724, 23.789], [5.926, 6.597, 22.837], [5.33, 7.371, 17.987], [9.869, 10.152, 21.723], [1.493, 3.533, 21.724], [1.97, 8.629, 23.678], [6.854, 1.998, 21.372], [2.151, 6.958, 14.346], [0.615, 6.903, 23.438], [1.712, 6.793, 21.739], [1.956, 1.596, 20.02], [6.304, 7.781, 19.812], [1.922, 10.265, 18.103], [1.881, 5.008, 23.747], [3.726, 8.623, 18.111], [5.988, 3.449, 14.996], [3.81, 4.561, 13.679], [5.99, 10.326, 15.962], [9.889, 1.722, 20.305], [8.708, 5.221, 21.979], [1.638, 3.313, 18.044], [0.647, 3.346, 19.801], [9.75, 0.125, 18.278], [1.211, 6.785, 19.625], [3.012, 5.154, 22.039], [0.5, 3.365, 23.418], [6.866, 2.447, 18.689], [8.371, 8.52, 22.384], [9.884, 1.4, 23.706], [6.416, 6.806, 16.183], [10.18, 5.137, 20.253], [4.005, 2.827, 17.136], [7.368, 10.314, 22.382], [3.244, 4.709, 17.877], [9.905, 5.191, 23.759], [4.728, 5.188, 16.297], [5.385, 8.369, 21.6], [7.41, 6.924, 21.389], [4.948, 5.631, 21.1], [3.93, 6.744, 23.099], [4.296, 0.001, 22.286], [5.026, 9.494, 19.431], [7.054, 1.711, 16.266], [8.656, 5.208, 18.616], [4.596, 1.615, 20.201], [2.67, 8.859, 16.159], [0.676, 10.25, 23.312], [8.34, 1.503, 17.831], [2.508, 6.865, 17.971], [1.503, 5.1, 11.952], [2.371, 4.982, 19.854], [7.329, 3.05, 10.562], [9.574, 3.372, 18.076], [3.621, 8.244, 14.008], [7.029, 6.978, 11.574], [5.383, 8.494, 15.428], [4.587, 7.421, 12.527], [10.437, 5.343, 15.111], [6.749, 2.627, 12.625], [1.084, 6.908, 16.155], [7.309, 5.011, 17.117], [1.833, 5.036, 14.027], [3.452, 1.381, 18.436], [7.645, 2.119, 14.357], [8.541, 0.596, 13.393], [6.106, 5.98, 14.405], [3.208, 3.405, 11.577]]}, "structure_after_r2SCAN": {"cell_angstrom": [10.5, 10.5, 29.0], "elements": "O O Si Si Si O O O Si O O Si O O Si O Si O Si Si O O O O O Si O Si O O O O Si O Si Si O O Si O O O O Si O O O O O O Si O O Si O O O O O O Si O Si O Si Si O O O Si Si O O O O O O O Hf O O Hf O Hf O Hf Hf O Hf O Hf Hf O O Hf O O O Hf O O O O O O Hf O O Hf O O Hf O O Hf O Hf O Hf O Hf Hf Hf O Hf O Hf O O O Hf O O O O O O O O O Hf O O Hf Sc O O O In O Sc O O O O O In O Sc In Sc O O In", "tags": "11100011100110011011101000011110000000100010011110101111001111101011100022111121112122111221121122212221122111211111211112212211121212112211111211111111111111111111", "positions_angstrom": [[5.41, 8.475, 10.091], [8.991, 0.808, 10.797], [0.793, 6.467, 10.995], [5.177, 0.056, 6.876], [10.236, 8.836, 7.262], [8.065, 0.122, 8.575], [7.772, 7.906, 15.938], [1.101, 10.474, 10.507], [0.231, 1.962, 14.431], [1.141, 4.42, 7.656], [4.697, 5.555, 5.696], [1.064, 9.978, 16.31], [0.05, 1.628, 12.852], [2.021, 5.082, 5.291], [1.091, 3.98, 6.089], [1.436, 7.908, 11.3], [5.3, 1.329, 12.562], [6.965, 6.523, 6.839], [9.063, 9.99, 9.719], [4.852, 4.666, 9.494], [1.066, 6.28, 9.397], [5.476, 10.496, 8.439], [8.048, 6.726, 9.231], [4.266, 1.364, 6.477], [8.49, 2.088, 6.846], [3.159, 6.142, 5.821], [2.283, 10.496, 5.506], [4.996, 10.003, 9.927], [0.732, 0.726, 15.356], [3.843, 1.868, 12.425], [3.207, 4.672, 9.355], [9.384, 10.019, 6.466], [2.674, 8.983, 6.019], [4.204, 9.258, 6.597], [2.622, 1.268, 6.489], [8.585, 3.684, 6.503], [8.774, 4.814, 7.683], [2.877, 6.382, 7.408], [2.209, 0.89, 9.713], [6.706, 0.15, 6.27], [2.934, 7.616, 5.137], [1.292, 8.655, 6.851], [-0.406, 6.025, 17.477], [8.154, 0.487, 6.997], [1.854, 2.555, 5.911], [8.387, 8.871, 10.613], [2.103, 2.38, 10.234], [5.63, 0.614, 13.952], [5.272, 3.251, 10.163], [9.471, 7.399, 7.069], [4.861, 4.845, 14.4], [7.084, 4.106, 5.912], [5.094, 5.92, 10.449], [9.468, 0.476, 12.442], [5.754, 0.422, 11.109], [2.411, 9.795, 12.852], [10.009, 3.853, 5.656], [5.543, 4.683, 8.059], [-0.245, 9.57, 12.417], [9.681, 6.555, 11.257], [8.323, 7.254, 10.74], [9.35, 2.602, 15.096], [1.283, 9.445, 11.805], [2.164, 1.002, 8.049], [5.468, 7.3, 11.276], [2.068, 5.464, 8.472], [-0.188, 8.917, 16.292], [3.482, -0.087, 10.022], [1.211, 3.203, 14.589], [8.352, 6.4, 7.702], [6.032, 5.204, 6.586], [10.206, 9.215, 8.843], [8.971, 3.437, 21.926], [1.465, 10.298, 21.307], [7.07, 10.11, 17.292], [1.802, 5.155, 15.956], [7.156, 9.428, 19.888], [4.113, 0.139, 16.91], [2.908, 8.698, 21.756], [2.46, 8.316, 19.742], [7.268, 4.675, 19.944], [-0.036, 4.18, 16.19], [9.55, 8.782, 23.57], [5.407, 3.779, 20.37], [1.496, 1.703, 23.232], [2.677, 1.662, 21.569], [8.582, 8.829, 17.552], [4.678, 4.483, 18.555], [5.601, 3.494, 16.897], [3.725, 3.48, 21.722], [8.283, 1.519, 21.721], [0.081, 10.564, 19.6], [-0.348, 8.556, 19.133], [6.407, 4.854, 22.466], [5.506, 0.202, 20.703], [7.619, 7.233, 18.47], [9.362, 7.132, 21.685], [6.809, 7.845, 23.497], [5.533, 6.718, 22.545], [4.93, 7.423, 17.737], [9.476, 10.273, 21.43], [1.101, 3.654, 21.432], [1.577, 8.75, 23.386], [6.454, 2.106, 21.102], [1.942, 7.102, 14.086], [0.222, 7.024, 23.146], [1.319, 6.914, 21.447], [1.51, 1.725, 19.718], [5.935, 7.887, 19.538], [1.575, 10.355, 17.858], [1.488, 5.129, 23.455], [3.361, 8.725, 17.852], [5.723, 3.495, 14.689], [3.633, 4.645, 13.332], [5.705, 10.364, 15.88], [9.382, 1.822, 19.916], [8.316, 5.342, 21.687], [1.244, 3.487, 17.761], [0.24, 3.456, 19.514], [9.451, 0.238, 17.936], [0.839, 6.91, 19.356], [2.62, 5.274, 21.746], [0.108, 3.486, 23.126], [6.409, 2.596, 18.519], [7.978, 8.641, 22.092], [9.492, 1.521, 23.414], [6.111, 6.899, 15.969], [9.803, 5.279, 19.927], [3.632, 2.957, 16.86], [6.976, 10.435, 22.09], [2.891, 4.852, 17.627], [9.512, 5.312, 23.467], [4.407, 5.256, 15.967], [4.993, 8.49, 21.308], [7.022, 7.027, 21.092], [4.584, 5.738, 20.796], [3.538, 6.865, 22.807], [3.904, 0.122, 21.994], [4.661, 9.589, 19.147], [6.793, 1.809, 16.141], [8.269, 5.321, 18.354], [4.185, 1.729, 19.922], [2.32, 9.046, 15.862], [0.284, 10.371, 23.02], [8.004, 1.637, 17.85], [2.08, 7.026, 17.663], [1.424, 5.183, 11.775], [2.002, 5.132, 19.558], [7.017, 2.054, 10.418], [9.175, 3.484, 17.799], [3.377, 8.432, 13.92], [7.04, 7.012, 11.658], [5.018, 8.573, 15.298], [4.483, 7.71, 12.426], [10.186, 5.516, 14.731], [6.556, 2.43, 12.375], [0.746, 7.096, 15.844], [6.957, 5.088, 16.819], [1.59, 5.182, 13.881], [3.065, 1.504, 18.163], [7.408, 2.232, 14.308], [8.256, 0.605, 13.431], [5.885, 6.064, 14.159], [3.008, 3.54, 11.617]]}, "run_times": ["melt and quench of 2 cells with the learned potential PET-MAD, 64 runs (164 atoms): 2,557 to 7,213 s each on 4 vCPUs (AMD EPYC, Intel Xeon).", "r²SCAN relaxation, 128 runs (164 atoms): 101 to 719 s each on 16 vCPUs (AMD EPYC, Intel Xeon).", "HSE06 single point, 4 runs (164 atoms): 594 to 761 s each on 16 vCPUs (AMD EPYC, Intel Xeon)."]}